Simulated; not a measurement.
{"formula": "Rb2PaNp2Se6", "space_group": "C2/m", "property": "Mössbauer parameters", "of": {"nucleus": "237Np"}, "method": {"name": "r²SCAN+rVV10", "program": "dft", "known_error": "In our tests its isomer shifts missed 6 measured ones by 6 mm/s on average, of a range of 92."}, "notes": ["The parameters are for atoms at rest. They are calculated with harder PAW data than usual. Velocities are for the γ ray of 59.54 keV. The coupling is eQVzz, for the ground level's tabulated quadrupole moment Q of +3886 mb (Stone, IAEA, INDC(NDS)-0833, 2021).", "The isomer shift is against NpAl₂, from the density at the nucleus by a straight line that is fitted to the measured shifts of 6 sites. So few sites, of which only one is in a metal, make the known error itself unsure. The one of Np(VI) was missed by 16 mm/s when it was left out of the fit. We haven't compared this nucleus's calculated couplings with measured ones.", "Spin–orbit coupling is left out, which can move the gradients at and beside Pa and Np. In our tests it moved some heavy elements' by next to nothing, and Bi's in Bi₂Se₃ by over half.", "The gradients are those of the magnetic state, whose order, uneven filling of the orbitals or slight distortion can give a site a gradient or an asymmetry that the structure's symmetry forbids.", "The remaining notes are on the crystal's structure and ground state.", "Few compounds of Pa have been made, so a missing competing phase is likelier than usual.", "A partly filled 5f shell has several states in r²SCAN, and a calculation can end in one that is up to 0.1 eV per atom above the lowest, with another gap and another ranking of the magnetic orders.", "The ground state's moments on protactinium and neptunium are the spins alone, without the orbital moments that spin–orbit coupling brings. The real moments on protactinium and neptunium, and their order, may be quite different, or they may vanish.", "r²SCAN puts the filled 5f levels of protactinium and neptunium too high and the empty ones too low, so the real gap may be much wider than r²SCAN's.", "With spin–orbit coupling a gap in r²SCAN+rVV10 is usually too narrow, so it needn't be nearer the real one than the gap without.", "r²SCAN+rVV10 can choose the wrong magnetic order, or give one to a crystal that really has none."], "caution": "The crystal's structure or ground state is in some doubt; see the notes after the results.", "values": {"sites": {"Np": {"isomer_shift_mm_per_s": 22, "quadrupole_coupling_mm_per_s": null}}}, "structure": {"cell": {"a": 7.392, "b": 12.756, "c": 8.399, "beta": 107.14}, "sites": [["Rb", "4g", 0, 0.1687, 0], ["Pa", "2c", 0, 0, 0.5], ["Np", "4h", 0, 0.3336, 0.5], ["Se", "4i", 0.2571, 0, 0.3028], ["Se", "8j", 0.2296, 0.1635, 0.6972]], "relaxed_in": "r²SCAN+rVV10", "starting_structure": "a calculated one from the Alexandria database"}, "ground_state": {"method": "r²SCAN+rVV10", "program": "dft", "energy_above_hull_meV_per_atom": 15, "magnetic_order": "ferromagnetic", "kind_of_order_is_decided_in_this_method": false}, "notes_on_the_results": {"notes": ["At Np the calculation gives a quadrupole coupling eQVzz of +25.66 mm/s, from Vzz = +13.1 at 55° to its shortest bond (to Se) and η = 0.01, with Vzz in 10²¹ V/m².", "No quadrupole coupling is given as a value, since the f shell may be partly filled, and this calculation can't be relied on for which of its orbitals are filled.", "No hyperfine field is given, since at Np it usually comes mostly from the 5f electrons' orbital moment, which needs spin–orbit coupling.", "The remaining notes are on the crystal's structure and ground state.", "The magnetic order is undecided, since the lowest states are too close to rank with confidence.", "The gap depends on the order: in r²SCAN+rVV10 and on the same k-points, another state, with opposed spins and no net moment, has a gap that is 0.05 eV wider."]}, "run_times": {"this_property": ["r²SCAN+rVV10 single point with electric field gradients (11 atoms, 100 k-points, spin-polarised, 800 eV cutoff): 4.6 min on 16 vCPUs (Intel Xeon)."]}}